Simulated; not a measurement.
{"formula": "BaCuPS4", "space_group": "I-4", "property": "spin–orbit splittings at the band edges", "method": {"name": "r²SCAN with spin–orbit coupling", "program": "dft", "known_error": "In our tests on 11 semiconductors with no atom heavier than tellurium, r²SCAN's split-off energies were typically 5% under the measured ones (in Carrier and Wei, arXiv:cond-mat/0403409), while its gaps are usually too narrow, and its spin splittings have had only one test against measurement (Sakano et al., arXiv:1205.3005)."}, "notes": ["The bands, and so the gap, were made self-consistent with spin–orbit coupling, with no atom moved.", "Coordinates of k are in the reciprocal axes of the conventional cell.", "The remaining notes are on the crystal's structure and ground state.", "r²SCAN+rVV10 puts Cu's and Ag's filled d levels too high, so such a compound's gap is typically 0.6 to 1.1 eV too narrow, and can close."], "values": {"r²SCAN_gap_without_the_coupling_eV": 2.29, "r²SCAN_gap_with_the_coupling_eV": 2.28, "valence_top_at": "Γ", "conduction_bottom_at": "near k = (0.79, 0.21, 0)", "valence_spin_splitting_meV": 0, "valence_spin_splitting_coefficient_α_eV_Å": "under 0.05", "conduction_spin_splitting_meV": 6}, "structure": {"cell": {"a": 6.807, "c": 7.751}, "sites": [["Ba", "2a", 0, 0, 0], ["Cu", "2b", 0, 0, 0.5], ["P", "2c", 0, 0.5, 0.25], ["S", "8g", 0.1367, 0.2659, 0.3714]], "relaxed_in": "r²SCAN+rVV10", "starting_structure": "a calculated one from the Alexandria database"}, "ground_state": {"method": "r²SCAN+rVV10", "program": "dft", "energy_above_hull_meV_per_atom": 128, "magnetic_order": "none"}, "notes_on_the_results": {"notes": ["Without the coupling, neither edge is a threefold level that lies clear of the other bands, so no split-off energy is given.", "Spins at the valence edge: the band's two branches lie within 1 meV of each other. Near Γ they have no splitting that is linear in k, or one with a coefficient under 0.05 eV Å. The fit gives about 0.036, which is too small to be resolved here.", "Spins at the conduction edge: the band's two branches lie 6.4 meV apart. The edge is a valley away from the k-points at which time reversal makes them meet, so it has no linear coefficient."]}, "run_times": {"this_property": ["r²SCAN single point, 2 runs (7 atoms): 8 s (4×4×4 k-mesh) and 12 s (6×6×6 k-mesh) on 4 vCPUs (AMD EPYC).", "r²SCAN single point with band energies, 3 runs (7 atoms, 4×4×4 k-mesh): from 9 s (bands at 29 k-points) to 13 s (bands at 55 k-points) on 4 vCPUs (AMD EPYC), summing to 33 s.", "r²SCAN+SOC single point with band energies (7 atoms, 4×4×4 k-mesh, with a search for the band edges over many further k-points): 12 s on 16 vCPUs (AMD EPYC).", "Together these used 6.7 vCPU-minutes."]}}